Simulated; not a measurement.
{"formula": "Ti3CrRh2", "space_group": "P4/mmm", "property": "Bader charges", "method": {"name": "r²SCAN, with Bader's analysis of the density", "program": "our DFT code", "known_error": "In our tests on over 100 crystals, our DFT code's and VASP's mean charges of an element differed by 0.01 e in the median, and by about 0.3 e at most, in perchlorates, where our DFT code's match a calculation with all the electrons."}, "notes": ["Sites are numbered by element in the order of the structure's list, and are given only where an element's atoms differ by 0.05 e or more.", "A Bader charge is not an oxidation state: in a salt it's usually smaller, and in an alloy it also counts how the atoms share the space.", "Our own script averages the atoms' charges, and gives any maximum of the density on a bond between two like atoms of a non-metal or metalloid to those atoms.", "Electrons between the atoms, as in an electride, count as an atom's unless the density has a maximum there.", "The remaining notes are on the crystal's structure and ground state.", "r²SCAN puts the magnetic metals Cr, Fe and Co too low in energy beside many of their compounds, so one that has been made can seem unstable, most of all where that element is among its competing phases.", "r²SCAN can give a metal moments that are too large, or that the real one lacks, and can choose the wrong order."], "caution": "The crystal's structure or ground state is in some doubt; see the notes after the results.", "values": {"mean_charges_e": {"Ti": 1.28, "Cr": -0.86, "Rh": -1.49}, "charges_of_unlike_sites_e": {"Ti1": 1.49, "Ti2": 1.17}, "mean_basin_volumes_Å3": {"Ti": 10.0, "Cr": 16.4, "Rh": 20.1}}, "structure": {"cell": {"a": 3.068, "c": 9.204}, "sites": [["Ti", "1a", 0, 0, 0], ["Ti", "2g", 0, 0, 0.3417], ["Cr", "1d", 0.5, 0.5, 0.5], ["Rh", "2h", 0.5, 0.5, 0.1634]], "relaxed_in": "r²SCAN", "starting_structure": "a guess, made by putting other elements into a known structure and scaling its cell"}, "ground_state": {"method": "r²SCAN", "program": "our DFT code", "energy_above_hull_meV_per_atom": 26, "magnetic_order": "ferromagnetic", "kind_of_order_is_decided_in_this_method": false}, "notes_on_the_results": {"notes": ["The remaining notes are on the crystal's structure and ground state.", "Another structure of this formula, one built by analogy with a form of Ti₃CrCo₂, in space group Cmmm, lies 16 meV per atom below the crystal.", "The magnetic order is undecided, since the lowest states are too close to rank with confidence."]}, "run_times": {"this_property": ["Our DFT code, r²SCAN single point with Bader charges (6 atoms, 1,024 k-points, spin-polarised): 64 s on 4 vCPUs (Intel Xeon)."]}}